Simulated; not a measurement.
{"formula": "Ge2TeSe", "space_group": "R3m", "property": "effective masses", "method": {"name": "r²SCAN+rVV10 without spin–orbit coupling or phonons, as the bare bands' conductivity masses, averaged over each edge's carriers at 300 K", "program": "The DFT code and BoltzTraP2 26.3.1", "known_error": "In our tests against HSE06 with spin–orbit coupling, r²SCAN's mean masses were 8% off for the electrons of 12 semiconductors and 13% off for the holes of nine, which were mostly too light."}, "notes": ["A carrier's mass is the harmonic mean over directions.", "The distance to the next band is the least at one k-point, among the states within 0.1 eV of the edge.", "Spin–orbit coupling on its heavy atoms can change the masses markedly.", "Coordinates of k are in the reciprocal axes of the conventional cell.", "The remaining notes are on the crystal's structure and ground state.", "With spin–orbit coupling a gap in r²SCAN+rVV10 is usually too narrow, so it needn't be nearer the real one than the gap without."], "caution": "The crystal's structure or ground state is in some doubt; see the notes after the results.", "structure": {"cell": {"a": 3.941, "c": 23.933}, "sites": [["Ge", "3a", 0, 0, 0], ["Ge", "3a", 0, 0, 0.17], ["Te", "3a", 0, 0, 0.5681], ["Se", "3a", 0, 0, 0.3864]], "relaxed_in": "r²SCAN+rVV10", "starting_structure": "a calculated one from the Alexandria database"}, "values": {"electron_mass_mₑ": 0.23, "electron_masses_by_direction_mₑ": {"in the ab plane": 0.24, "along c": 0.22}, "electron_density_of_states_mass_mₑ": 0.87, "effective_density_of_conduction_states_at_300_K_per_cm3": 2e+19, "conduction_bottom_at": "near k = (0.4, 0, 0.93)", "distance_to_the_next_conduction_band_eV": 1.38, "hole_mass_mₑ": 0.39, "hole_masses_by_direction_mₑ": {"in the ab plane": 0.32, "along c": 0.7}, "hole_density_of_states_mass_mₑ": 1.5, "effective_density_of_valence_states_at_300_K_per_cm3": 4.8e+19, "valence_top_at": "near k = (0.04, 0.04, 0)", "distance_to_the_next_valence_band_eV": 1.41}, "ground_state": {"method": "r²SCAN+rVV10", "program": "dft", "energy_above_hull_meV_per_atom": 85, "magnetic_order": "none"}, "notes_on_the_results": {"notes": ["The remaining notes are on the crystal's structure and ground state.", "Another structure of this formula, one from the Materials Project in space group R-3m, whose strongest bonds, judged by their lengths, form a three-dimensional network, lies 11 meV per atom below the crystal.", "In r²SCAN+rVV10, a gap as narrow as this crystal's is often half the real one, or less."]}, "run_times": {"this_property": ["r²SCAN+rVV10 single point with band energies, 7 runs (4 atoms, 256 k-points): from 4 s (bands at 1 k-point) to 12 s (bands at 275 k-points) on 4 vCPUs (AMD EPYC), summing to 63 s.", "BoltzTraP2, band interpolation and Boltzmann transport (4 atoms, 2 bands, 717 irreducible k-points): 45 s on 4 vCPUs (AMD EPYC).", "Together these used 7.2 vCPU-minutes."]}}